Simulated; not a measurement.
{"formula": "CuFe2V3O12", "space_group": "P-1", "property": "band gap", "method": {"name": "HSE06, without phonons or spin–orbit coupling", "program": "dft", "known_error": "In our tests on 44 magnetic insulators of 3d metals, HSE06 missed the measured gap, mostly an edge of absorption, by 0.7 eV on average, and was usually too wide."}, "notes": ["Whether the gap is direct is judged in the zone of the magnetic cell, which is twice as large as the crystal's primitive cell and folds its bands.", "The remaining notes are on the crystal's structure and ground state.", "r²SCAN binds monovalent Cu in oxides too weakly against divalent Cu and the metal, by about 0.1 eV for each Cu atom in our test against measurement. So it makes Cu₂O unstable against CuO and Cu, though the real one is stable.", "r²SCAN+U can choose the wrong magnetic order, or give one to a crystal that really has none."], "values": {"band_gap_eV": 1.89, "gap_type": "indirect, but nearly direct", "least_direct_gap_eV": 1.9, "sizes_of_the_largest_moments_within_atomic_spheres_μB": {"Fe": 3.99, "O": 0.12}}, "structure": {"cell": {"a": 6.628, "b": 8.056, "c": 9.735, "alpha": 106.55, "beta": 102.49, "gamma": 102.08}, "sites": [["Cu", "2i", 0.2516, 0.2365, 0.2452], ["Fe", "2i", 0.1209, 0.5678, 0.3901], ["Fe", "2i", 0.4488, 0.2913, 0.9884], ["V", "2i", 0.0905, 0.7767, 0.1109], ["V", "2i", 0.265, 0.8321, 0.7303], ["V", "2i", 0.3826, 0.4044, 0.6682], ["O", "2i", -0.0001, 0.7167, 0.7245], ["O", "2i", 0.0811, 0.6578, 0.2307], ["O", "2i", 0.1609, 0.2803, 0.0139], ["O", "2i", 0.167, 0.4779, 0.5865], ["O", "2i", 0.1629, 0.0005, 0.2135], ["O", "2i", 0.27, 0.7356, 0.0131], ["O", "2i", 0.2621, 0.8029, 0.5531], ["O", "2i", 0.3144, 0.0493, 0.8244], ["O", "2i", 0.3413, 0.1981, 0.5768], ["O", "2i", 0.3686, 0.4812, 0.3521], ["O", "2i", 0.423, 0.4393, 0.8591], ["O", "2i", 0.5, 0.231, 0.1864]], "relaxed_in": "r²SCAN+U (U = 2.5 eV on Fe and 1 eV on V)", "starting_structure": "a calculated one from the Materials Project"}, "ground_state": {"method": "r²SCAN+U", "program": "dft", "energy_above_hull_meV_per_atom": 48, "band_gap_eV": 0.87, "magnetic_order": "antiferromagnetic"}, "run_times": {"this_property": ["HSE06 single point with band energies (72 atoms, 6 k-points, bands at 3 k-points, spin-polarised): 3.2 min on 32 vCPUs (Intel Xeon)."]}}